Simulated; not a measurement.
{"formula": "SrNiGa", "space_group": "P4/nmm", "property": "plasma frequency and Fermi velocity", "method": {"name": "r²SCAN", "program": "The DFT code and BoltzTraP2 26.3.1", "known_error": "In our tests on 28 metals, its plasma frequencies missed the measured ones by 13% in the median and were mostly too high, most of all in the magnets Fe and FeSn, at 1.7 and 2.6 times the measured."}, "notes": ["BoltzTraP2 interpolated the bands from 360 irreducible k-points. The sums over the Fermi surface are at 300 K, without spin–orbit coupling. The plasma frequency is Drude's, unscreened. All electrons are taken to have one mean free path λ, which isn't calculated. Correlations that make electrons heavier are left out."], "values": {"plasma_frequency_eV": 3.78, "rms_fermi_velocity_1e5_m_per_s": 4.18, "resistivity_times_mean_free_path_1e-16_ohm_m2": 15.9, "lowest_plasma_frequency_eV": 2.86, "highest_plasma_frequency_eV": 4.17, "resistivity_times_mean_free_path_along_best_axis_1e-16_ohm_m2": 13.0, "resistivity_times_mean_free_path_along_worst_axis_1e-16_ohm_m2": 28.3}, "structure": {"origin_choice": 2, "cell": {"a": 4.342, "c": 7.353}, "sites": [["Sr", "2c", 0.25, 0.25, 0.3067], ["Ni", "2a", 0.75, 0.25, 0], ["Ga", "2c", 0.25, 0.25, 0.8552]], "relaxed_in": "r²SCAN", "starting_structure": "a calculated one from the Alexandria database"}, "ground_state": {"method": "r²SCAN", "program": "dft", "energy_above_hull_meV_per_atom": 36, "magnetic_order": "none"}, "notes_on_the_results": {"notes": ["The plasma frequency is 4.17 eV in the ab plane and 2.86 along c, with a root mean square of 3.78. On their own k-mesh, these sums have 0.72 states per eV and atom at the Fermi level.", "The resistivity times λ is 13.0 × 10⁻¹⁶ Ω m² in the ab plane and 28.3 along c, with a harmonic mean of 15.9."]}, "run_times": {"this_property": ["r²SCAN single point with band energies, 2 runs (6 atoms, 384 k-points): 15 s (bands at 65 k-points) and 16 s (bands at 147 k-points) on 4 vCPUs (AMD EPYC).", "r²SCAN single point with band energies, 3 runs (6 atoms, 384 k-points): from 8 s (bands at 360 k-points) to 12 s (bands at 320 k-points) on 16 vCPUs (AMD EPYC), summing to 32 s.", "BoltzTraP2, band interpolation and Boltzmann transport, 3 runs (6 atoms, 5 bands): from 5 s (65 irreducible k-points) to 6 s (147 irreducible k-points) on 4 vCPUs (AMD EPYC), summing to 16 s.", "Together these used 12 vCPU-minutes."]}}